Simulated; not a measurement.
{"formula": "Rb2BaZn3F12", "space_group": "R-3m", "property": "magnetic ordering temperature, exchange couplings and magnons", "method": {"name": "r²SCAN linear response, with a classical Monte Carlo", "program": "The DFT code and UppASD 6.0.2", "known_error": "Our tests had too few crystals with such spins to give its error, but a weak ferromagnet's temperature can be over ten times too high."}, "notes": ["These values belong to the calculated collinear order, which may well not be the real one, and another order would have others.", "The spins are turned slightly, with all the electrons free to relax, and the energy is mapped on E = −Σ J e·e over pairs of unit vectors, so a positive J favours parallel spins.", "The response is on a k-mesh of 343 points, with 192 empty bands and a smearing of 0.1 eV.", "The Curie–Weiss temperature is much rougher than an ordering temperature, and can have the wrong sign where couplings compete.", "An element's sites are numbered as they come in the structure.", "The remaining notes are on the crystal's structure and ground state.", "Without a U, r²SCAN can turn an insulating oxide or halide with moments into a metal.", "r²SCAN can give a metal moments that are too large, or that the real one lacks, and can choose the wrong order."], "caution": "Some of these results are doubtful; see the notes after them.", "values": {"curie_temperature_K": null}, "structure": {"cell": {"a": 7.537, "c": 17.052}, "sites": [["Rb", "6c", 0, 0, 0.3927], ["Ba", "3a", 0, 0, 0], ["Zn", "9d", 0.5, 0, 0.5], ["F", "18h", 0.1261, 0.8739, 0.144], ["F", "18h", 0.1421, 0.8579, 0.7254]], "relaxed_in": "r²SCAN", "starting_structure": "a calculated one from the Alexandria database"}, "ground_state": {"method": "r²SCAN", "program": "dft", "energy_above_hull_meV_per_atom": 12, "magnetic_order": "ferromagnetic", "kind_of_order_is_decided_in_this_method": false}, "notes_on_the_results": {"notes": ["None of the figures below is given as a value, since its spins lie on molecules or small clusters, whose atoms turn together, and the model takes each atom for a spin of its own.", "An oxide or a halide without a gap is often a false metal, whose couplings can be far from the real crystal's.", "In this calculation it is a metal. Its spins are Zn 0.43 and F2 0.12 μB, with what they induce around them.", "The chief couplings in meV, each with the first atom's number of such neighbours: Zn–F2 +61.5 (2 at 1.87 Å), +0.06 (4 at 3.95 Å), +2.4 (4 at 4.45 Å); F2–F2 +0.26 (2 at 3.21 Å), −0.22 (2 at 3.21 Å), +7.7 (1 at 3.74 Å); Zn–Zn +7.4 (4 at 3.77 Å).", "All of one atom's couplings add up to: Zn +163, F2 +75.9 meV. The model fades them out between 7 and 14 Å, and each sum is of the faded ones, though the chief couplings are given whole.", "In the model this order is stable against every small turn, so no spiral, canting or other order lies lower.", "In a classical Monte Carlo (UppASD) it orders at 84 K, against 443 K in mean field. Moments this small change their size as they turn, which the model leaves out, so the temperatures may be wrong by a factor of two or more. The Curie–Weiss temperature is +347 K.", "Magnons, by UppASD's linear spin-wave theory without anisotropy: their band is 1780 meV wide, and the stiffness D of ħω = Dq² is 182 meV Å², the geometric mean of three principal values that run from 20 to 550. That is an exchange stiffness A of 0.52 pJ/m. The higher magnons would be broadened by the electrons' spin flips. The model holds these small moments at a fixed size, so its magnons may be far off.", "The remaining notes are on the crystal's structure and ground state.", "The magnetic order is undecided, since the lowest states are too close to rank with confidence.", "The ground state's Fermi level lies about 0.3 eV below a gap of about 6.0 eV, with 2 holes between them for every 18 atoms."]}, "run_times": {"this_property": ["r²SCAN single point (18 atoms, 4×4×4 k-mesh, spin-polarised, light settings): 15 s on 4 vCPUs (Intel Xeon).", "r²SCAN single point with exchange couplings (18 atoms, 7×7×7 k-mesh, spin-polarised): 33 min on 16 vCPUs (Intel Xeon).", "UppASD, classical Heisenberg Monte Carlo temperature scan with the model's ground state and spin waves (9 spins and 1,716 couplings per cell, supercells of some thousands of spins): 33 s on 16 vCPUs (AMD EPYC).", "Together these used 8.9 vCPU-hours."]}}